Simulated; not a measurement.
{"formula": "LiSn2SbTe4", "space_group": "P2/m", "property": "Bader charges", "method": {"name": "r²SCAN+rVV10, with Bader's analysis of the density", "program": "our DFT code", "known_error": "In our tests on over 100 crystals, our DFT code's and VASP's mean charges of an element differed by 0.01 e in the median, and by about 0.3 e at most, in perchlorates, where our DFT code's match a calculation with all the electrons."}, "notes": ["Sites are numbered by element in the order of the structure's list, and are given only where an element's atoms differ by 0.05 e or more.", "A Bader charge is not an oxidation state: in a salt it's usually smaller, and in an alloy it also counts how the atoms share the space.", "Our own script averages the atoms' charges, and gives any maximum of the density on a bond between two like atoms of a non-metal or metalloid to those atoms.", "Electrons between the atoms, as in an electride, count as an atom's unless the density has a maximum there.", "The values leave out spin–orbit coupling."], "values": {"mean_charges_e": {"Li": 0.9, "Sn": 0.71, "Sb": 0.56, "Te": -0.72}, "charges_of_unlike_sites_e": {"Sn1": 0.67, "Sn2": 0.75, "Te1": -0.64, "Te2": -0.8}, "mean_basin_volumes_Å3": {"Li": 4.2, "Sn": 25.0, "Sb": 26.1, "Te": 39.2}}, "structure": {"cell": {"a": 7.556, "b": 4.393, "c": 7.56, "beta": 109.08}, "sites": [["Li", "1a", 0, 0, 0], ["Sn", "1f", 0, 0.5, 0.5], ["Sn", "1g", 0.5, 0, 0.5], ["Sb", "1e", 0.5, 0.5, 0], ["Te", "2m", 0.2451, 0, 0.7595], ["Te", "2n", 0.2424, 0.5, 0.2392]], "relaxed_in": "r²SCAN+rVV10", "starting_structure": "a calculated one from the Alexandria database"}, "ground_state": {"method": "r²SCAN+rVV10", "program": "our DFT code", "energy_above_hull_meV_per_atom": 23, "magnetic_order": "none"}, "run_times": {"this_property": ["Our DFT code, r²SCAN+rVV10 single point with Bader charges (8 atoms, 384 k-points): 13 s on 16 vCPUs (Intel Xeon)."]}}